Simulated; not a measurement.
{"formula": "CaBiF6", "space_group": "R-3", "property": "band gap", "method": {"name": "HSE06, without phonons or spin–orbit coupling, but for the values that name the coupling", "program": "dft", "known_error": "We have no test on such magnets, and in our tests on 44 magnetic insulators of 3d metals HSE06 missed the measured gap by 0.7 eV on average."}, "notes": ["Whether the gap is direct is judged in the zone of the magnetic cell, which is twice as large as the crystal's primitive cell and folds its bands.", "That is with the moments along c, and is only an estimate, since a magnet's band edges may be other states in the two methods.", "The remaining notes are on the crystal's structure and ground state.", "r²SCAN can choose the wrong magnetic order, or give one to a crystal that really has none."], "caution": "The crystal's structure or ground state is in some doubt; see the notes after the results.", "values": {"band_gap_eV": 1.54, "gap_type": "indirect", "least_direct_gap_eV": 1.63, "band_gap_with_spin_orbit_eV": 1.54, "sizes_of_the_largest_moments_within_atomic_spheres_μB": {"Bi": 0.16, "F": 0.12}}, "structure": {"cell": {"a": 5.602, "c": 15.62}, "sites": [["Ca", "3a", 0, 0, 0], ["Bi", "3b", 0, 0, 0.5], ["F", "18f", 0.0092, 0.3774, 0.247]], "relaxed_in": "r²SCAN", "starting_structure": "a calculated one from the Materials Project"}, "ground_state": {"method": "r²SCAN", "program": "dft", "energy_above_hull_meV_per_atom": 90, "band_gap_eV": 0.64, "band_gap_with_spin_orbit_eV": 0.64, "magnetic_order": "antiferromagnetic"}, "notes_on_the_results": {"notes": ["Spin–orbit coupling doesn't change the gap in r²SCAN on this structure, and so is taken not to change HSE06's.", "The coupling changes the ground state's gap by at most a third, and on average narrows its direct gaps by under a third of the least one, so the bands are taken not to be inverted by it.", "The remaining notes are on the crystal's structure and ground state.", "Each spin is spread over several atoms or lies between them. The spin density's absolute value adds up to 1.09 μB per formula unit, and the moments within atomic spheres, without their signs, to 0.85. The state that counts as parallel spins has a net moment of 1.00 μB per formula unit.", "By the formula's charges, its Bi has a partly filled s shell, so in the real crystal those ions may split into two valences, and have no moments. In our tests the lowest forms of BaBiO₃, SrBiO₃ and BiO₂ had two Bi sites and no moments."]}, "run_times": {"this_property": ["HSE06 single point with band energies (16 atoms, 32 k-points, bands at 3 k-points, spin-polarised): 35 s on 16 vCPUs (Intel Xeon)."]}}